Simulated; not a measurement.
{"material": "amorphous Hf₀.₆Nb₀.₄O₂.₂ on SiGe₃", "family": "amorphous insulators on silicon, germanium and other cubic channels", "design": {"channel": "SiGe3", "host": "Hf", "guest": "Nb", "share": 0.4, "nitrogen": 0}, "what": "one periodic stack of amorphous Hf₀.₆Nb₀.₄O₂.₂ and SiGe₃(001), with two interfaces", "formula": "Hf21Nb14Ge64O93Si24", "method": "A stack is periodic, with two abrupt interfaces on SiGe₃(001), and has no native oxide, interlayer, hydrogen or fixed charge. The insulator has just enough extra anions to take the electrons of the faces' cut bonds. The channel is an unstrained, ordered cell of eight atoms, and not a random alloy. The insulator was melted and quenched between the faces by the learned potential PET-MAD, with every mass set to 25 u, under restraints that keep the channel whole, its back bonds free of anions, the anions apart and the film unpolarised. Then r²SCAN relaxed it for up to about eight steps at one k-point, with the channel's inner planes held, and lined up the two sides by the potentials at their atoms. The insulator's edges are medians over 6 cells of the glass alone, which PET-MAD quenched and r²SCAN relaxed. They are from PBE0 with 1/ε∞ of exact exchange, in one snapshot of PET-MAD's zero-point and 300 K vibrations. The channel's edges are HSE06's at r²SCAN's lattice, with the valence edge raised as spin–orbit coupling raises r²SCAN's. The code is our DFT code, but for the channel's lattice and spin–orbit shift and the glass's ε∞, which are VASP's.", "check_against_measurements": {"summary": "This method failed its check, against internal photoemission from one group on 12 channels and photoemission from seven groups on silicon. Between channels, a change in the insulator's conduction edge over the channel's valence edge was 0.68 eV off (root mean square), where 0.5 was allowed and predicting no change gives 0.70. A change of insulator was 0.69 eV off for electrons, against 0.64, and 0.87 for holes, against 0.92. Without silica, both were about twice as far off as predicting no change. Against internal photoemission, the conduction edges of insulators other than silica lay 0.5 eV too low on silicon, on average, and 0.5 eV too high on germanium. Barriers for holes were 0.7 eV too high on average, and Al₂O₃'s and HfO₂'s on silicon 0.9 to 2.3 eV too high. Nine of the alloy channels weren't compared, SiGe among them. The channel's gap, which the barrier for electrons subtracts, is unchecked, as are the density, the permittivity and the bonds.", "properties": {}}, "caveats": ["The potential feels no long-range field, and it sets where the ions near the interface end up, and so the interface's dipole. Melting eight pairs again in r²SCAN moved their mean barriers by up to 0.7 eV, and the standard errors leave that out.", "A stack has a gap if r²SCAN gives it over 0.3 eV at its one k-point. The others are averaged in, and the mean is unsound if they are the majority.", "By our own rule, a cell is partly crystallised if its cations' strongest Bragg peak is over half a perfect crystal's. Glassy ones have 0.15 to 0.4 of it, and some lie between.", "The hybrid's gaps of these glasses can miss those of real films by about 2 eV either way. Silica's is 9.9 eV against a measured 8.9 (Afanas'ev and Stesmans, 2000)."], "this_stack": {"electron_barrier_ev": 0.936, "hole_barrier_ev": 3.759, "r2scan_gap_at_one_k_point_ev": 0.403}, "mean_of_all_stacks": {"electron_barrier_ev": 1.458, "hole_barrier_ev": 3.238, "percent_with_a_gap": 100.0}, "partly_crystallised": false, "strongest_bragg_peak_of_the_cations": 0.219, "mean_atom_of_the_channel_faces": {"bonds_to_insulator_anions": 2.062, "bonds_to_insulator_cations": 0.0, "bonds_along_the_face": 0.0, "share_with_under_four_bonds": 0.0}, "largest_force_left_ev_angstrom": 0.163, "quench_ps": 14.1, "structure_from_learned_potential": {"lattice_angstrom": [[11.229, 0.0, 0.0], [0.0, 11.229, 0.0], [0.0, 0.0, 32.287]], "sites_fractional": [["Ge", 0.9561, 0.9663, 0.4304], ["Ge", 0.2592, 0.2501, 0.4356], ["Ge", 0.0186, 0.5312, 0.4394], ["Ge", 0.2125, 0.7596, 0.4369], ["Ge", 0.521, 0.0221, 0.4354], ["Ge", 0.7145, 0.2482, 0.4361], ["Ge", 0.463, 0.4678, 0.4347], ["Ge", 0.7576, 0.7497, 0.433], ["Ge", 0.3696, 0.1165, 0.3903], ["Ge", 0.3588, 0.6296, 0.3967], ["Ge", 0.8576, 0.1284, 0.3933], ["Ge", 0.8728, 0.6164, 0.39], ["Si", 0.1223, 0.3783, 0.3959], ["Si", 0.108, 0.8753, 0.3865], ["Si", 0.6108, 0.3769, 0.3889], ["Si", 0.6239, 0.8738, 0.3922], ["Si", 0.2436, 0.9945, 0.3481], ["Si", 0.2451, 0.4989, 0.3507], ["Si", 0.7443, 0.9978, 0.3487], ["Si", 0.7444, 0.4944, 0.3486], ["Ge", 0.9976, 0.2511, 0.3516], ["Ge", 0.9939, 0.7435, 0.3459], ["Ge", 0.4951, 0.2456, 0.3472], ["Ge", 0.4948, 0.7479, 0.3511], ["Ge", 0.1264, 0.1236, 0.3043], ["Ge", 0.3736, 0.3764, 0.3043], ["Ge", 0.1264, 0.6236, 0.3043], ["Ge", 0.3736, 0.8764, 0.3043], ["Ge", 0.6264, 0.1236, 0.3043], ["Ge", 0.8736, 0.3764, 0.3043], ["Ge", 0.6264, 0.6236, 0.3043], ["Ge", 0.8736, 0.8764, 0.3043], ["Ge", 0.0014, 0.9986, 0.2599], ["Ge", 0.2486, 0.2514, 0.2599], ["Ge", 0.0014, 0.4986, 0.2599], ["Ge", 0.2486, 0.7514, 0.2599], ["Ge", 0.5014, 0.9986, 0.2599], ["Ge", 0.7486, 0.2514, 0.2599], ["Ge", 0.5014, 0.4986, 0.2599], ["Ge", 0.7486, 0.7514, 0.2599], ["Ge", 0.3736, 0.1236, 0.2164], ["Ge", 0.3736, 0.6236, 0.2164], ["Ge", 0.8736, 0.1236, 0.2164], ["Ge", 0.8736, 0.6236, 0.2164], ["Si", 0.1264, 0.3764, 0.2164], ["Si", 0.1264, 0.8764, 0.2164], ["Si", 0.6264, 0.3764, 0.2164], ["Si", 0.6264, 0.8764, 0.2164], ["Si", 0.2486, 0.9986, 0.1739], ["Si", 0.2486, 0.4986, 0.1739], ["Si", 0.7486, 0.9986, 0.1739], ["Si", 0.7486, 0.4986, 0.1739], ["Ge", 0.0014, 0.2514, 0.1739], ["Ge", 0.0014, 0.7514, 0.1739], ["Ge", 0.5014, 0.2514, 0.1739], ["Ge", 0.5014, 0.7514, 0.1739], ["Ge", 0.1264, 0.1236, 0.1304], ["Ge", 0.3736, 0.3764, 0.1304], ["Ge", 0.1264, 0.6236, 0.1304], ["Ge", 0.3736, 0.8764, 0.1304], ["Ge", 0.6264, 0.1236, 0.1304], ["Ge", 0.8736, 0.3764, 0.1304], ["Ge", 0.6264, 0.6236, 0.1304], ["Ge", 0.8736, 0.8764, 0.1304], ["Ge", 0.0018, 0.9985, 0.0845], ["Ge", 0.2492, 0.2517, 0.0867], ["Ge", 0.9929, 0.5056, 0.0873], ["Ge", 0.2532, 0.7491, 0.0863], ["Ge", 0.5017, 0.9995, 0.0904], ["Ge", 0.748, 0.252, 0.0845], ["Ge", 0.5087, 0.4911, 0.0846], ["Ge", 0.7495, 0.7487, 0.083], ["Ge", 0.3821, 0.1226, 0.0478], ["Ge", 0.3721, 0.6122, 0.0429], ["Ge", 0.8692, 0.1166, 0.0401], ["Ge", 0.8757, 0.6196, 0.0362], ["Si", 0.1232, 0.3862, 0.0487], ["Si", 0.1423, 0.8866, 0.0439], ["Si", 0.6501, 0.3922, 0.0391], ["Si", 0.6231, 0.8863, 0.0461], ["Si", 0.2821, 0.993, 0.0015], ["Si", 0.2256, 0.5096, 0.0015], ["Si", 0.7201, 0.0155, 0.9983], ["Si", 0.836, 0.5018, 0.9723], ["Ge", 0.9909, 0.2715, 0.0061], ["Ge", 0.0404, 0.7366, 0.0054], ["Ge", 0.5299, 0.2359, 0.0084], ["Ge", 0.4735, 0.7767, 0.0082], ["O", 0.0716, 0.3868, 0.6384], ["O", 0.3452, 0.0865, 0.7274], ["Hf", 0.1676, 0.0212, 0.5066], ["O", 0.4553, 0.9071, 0.7854], ["O", 0.6561, 0.2198, 0.8879], ["O", 0.7505, 0.3296, 0.4803], ["O", 0.6539, 0.2006, 0.7968], ["O", 0.8349, 0.5407, 0.7652], ["O", 0.9153, 0.1445, 0.6276], ["Nb", 0.7126, 0.5499, 0.8913], ["O", 0.5545, 0.736, 0.9611], ["O", 0.5198, 0.6752, 0.7968], ["O", 0.9094, 0.2067, 0.8893], ["Hf", 0.5241, 0.1398, 0.9118], ["O", 0.5232, 0.5019, 0.4824], ["O", 0.2413, 0.4161, 0.7096], ["Hf", 0.2621, 0.2519, 0.9418], ["O", 0.6077, 0.8192, 0.5277], ["Hf", 0.1016, 0.4963, 0.7309], ["O", 0.54, 0.9688, 0.931], ["O", 0.7062, 0.6673, 0.7187], ["Hf", 0.8292, 0.4275, 0.5234], ["O", 0.501, 0.0447, 0.8559], ["O", 0.8868, 0.3633, 0.9739], ["O", 0.9485, 0.8713, 0.7624], ["O", 0.1606, 0.2861, 0.89], ["O", 0.728, 0.0074, 0.8449], ["O", 0.857, 0.3827, 0.6594], ["O", 0.1051, 0.8856, 0.6821], ["Hf", 0.6961, 0.6554, 0.7819], ["O", 0.7106, 0.6619, 0.4743], ["O", 0.6144, 0.479, 0.7972], ["O", 0.0168, 0.0139, 0.4766], ["O", 0.8818, 0.2724, 0.5492], ["Hf", 0.9645, 0.7197, 0.907], ["O", 0.4939, 0.6089, 0.5739], ["O", 0.057, 0.0679, 0.5554], ["Nb", 0.5702, 0.9258, 0.8278], ["O", 0.3105, 0.4606, 0.8597], ["O", 0.2893, 0.096, 0.8189], ["Hf", 0.0112, 0.2018, 0.7741], ["O", 0.2463, 0.8376, 0.7702], ["O", 0.3635, 0.0028, 0.6449], ["O", 0.8022, 0.4171, 0.8734], ["Nb", 0.9615, 0.5064, 0.6287], ["O", 0.1402, 0.6189, 0.9867], ["O", 0.9243, 0.5474, 0.9336], ["O", 0.3683, 0.2105, 0.8916], ["O", 0.8586, 0.8582, 0.4522], ["O", 0.9351, 0.8392, 0.8638], ["O", 0.365, 0.3551, 0.4528], ["Nb", 0.4142, 0.8688, 0.5247], ["Hf", 0.5784, 0.6344, 0.5155], ["Hf", 0.7288, 0.7689, 0.6621], ["Hf", 0.9006, 0.475, 0.8187], ["O", 0.1976, 0.6557, 0.7119], ["Nb", 0.6356, 0.8368, 0.9262], ["O", 0.4329, 0.5724, 0.7257], ["O", 0.7141, 0.8304, 0.7951], ["O", 0.2682, 0.4198, 0.9657], ["Hf", 0.1709, 0.5635, 0.8424], ["O", 0.1438, 0.2865, 0.8012], ["O", 0.1158, 0.6466, 0.4573], ["Hf", 0.7833, 0.1868, 0.8461], ["O", 0.2263, 0.1673, 0.4806], ["O", 0.2483, 0.0836, 0.9648], ["O", 0.9188, 0.0848, 0.8109], ["Hf", 0.6638, 0.8999, 0.578], ["O", 0.6182, 0.1337, 0.4544], ["O", 0.6185, 0.9142, 0.6463], ["O", 0.3695, 0.2703, 0.6552], ["O", 0.4779, 0.8826, 0.5846], ["Hf", 0.8656, 0.9154, 0.8168], ["Hf", 0.9905, 0.3411, 0.9097], ["Nb", 0.5929, 0.3262, 0.7686], ["O", 0.4344, 0.3536, 0.8092], ["O", 0.8547, 0.884, 0.685], ["Nb", 0.2761, 0.0014, 0.7724], ["O", 0.5741, 0.811, 0.8701], ["O", 0.5624, 0.6988, 0.6445], ["O", 0.925, 0.4959, 0.5751], ["O", 0.7027, 0.3693, 0.7284], ["O", 0.6346, 0.1269, 0.983], ["Nb", 0.4525, 0.8562, 0.6468], ["O", 0.9968, 0.8014, 0.9579], ["O", 0.553, 0.5437, 0.8736], ["O", 0.0626, 0.6537, 0.6288], ["O", 0.3656, 0.8805, 0.9881], ["O", 0.0308, 0.4624, 0.8634], ["O", 0.9509, 0.4873, 0.4858], ["O", 0.2411, 0.8698, 0.4753], ["O", 0.1404, 0.1539, 0.6701], ["Nb", 0.9766, 0.9527, 0.7145], ["O", 0.2816, 0.9448, 0.5478], ["Nb", 0.9094, 0.1243, 0.5708], ["O", 0.8794, 0.305, 0.8049], ["Hf", 0.985, 0.253, 0.6707], ["O", 0.7057, 0.5039, 0.949], ["O", 0.7639, 0.7112, 0.9108], ["Nb", 0.1651, 0.7368, 0.6635], ["O", 0.7673, 0.7828, 0.602], ["O", 0.7904, 0.6159, 0.8379], ["O", 0.3048, 0.7568, 0.635], ["O", 0.118, 0.0494, 0.7585], ["O", 0.5328, 0.4522, 0.6443], ["Hf", 0.4095, 0.4243, 0.6929], ["Hf", 0.3871, 0.7265, 0.7549], ["O", 0.465, 0.9776, 0.4844], ["Nb", 0.6045, 0.561, 0.6102], ["O", 0.4503, 0.2463, 0.9603], ["Hf", 0.2807, 0.2699, 0.8399], ["O", 0.4729, 0.301, 0.73], ["O", 0.7738, 0.0302, 0.5615], ["O", 0.4298, 0.8234, 0.7031], ["O", 0.9697, 0.5605, 0.6955], ["O", 0.0653, 0.5417, 0.7908], ["O", 0.7536, 0.9247, 0.9602], ["O", 0.9345, 0.1181, 0.7169], ["O", 0.7741, 0.5884, 0.6454], ["O", 0.0776, 0.2573, 0.9598], ["Hf", 0.797, 0.5046, 0.7042], ["O", 0.3125, 0.6112, 0.8032], ["Nb", 0.4513, 0.5193, 0.8246], ["Nb", 0.3022, 0.1351, 0.673], ["O", 0.1218, 0.6813, 0.8819], ["O", 0.4112, 0.7158, 0.5056], ["O", 0.6937, 0.5231, 0.5546], ["O", 0.0074, 0.3363, 0.729]]}, "structure_after_r2scan": {"lattice_angstrom": [[11.229, 0.0, 0.0], [0.0, 11.229, 0.0], [0.0, 0.0, 32.287]], "sites_fractional": [["Ge", 0.9645, 0.9696, 0.4291], ["Ge", 0.2648, 0.2562, 0.4332], ["Ge", 0.026, 0.5342, 0.4366], ["Ge", 0.2195, 0.7601, 0.4349], ["Ge", 0.5253, 0.0284, 0.4328], ["Ge", 0.7196, 0.2505, 0.4338], ["Ge", 0.4684, 0.4706, 0.4327], ["Ge", 0.7643, 0.7572, 0.4294], ["Ge", 0.3726, 0.1204, 0.3891], ["Ge", 0.3649, 0.6322, 0.3961], ["Ge", 0.8643, 0.131, 0.3933], ["Ge", 0.8767, 0.6188, 0.3888], ["Si", 0.1265, 0.3806, 0.3948], ["Si", 0.1141, 0.8778, 0.3861], ["Si", 0.6151, 0.3794, 0.3881], ["Si", 0.6262, 0.8783, 0.3914], ["Si", 0.2467, 0.9972, 0.347], ["Si", 0.2486, 0.5016, 0.3499], ["Si", 0.7481, 0.0013, 0.3482], ["Si", 0.7471, 0.4968, 0.3475], ["Ge", 0.0009, 0.2537, 0.3505], ["Ge", 0.998, 0.7469, 0.3452], ["Ge", 0.4986, 0.2485, 0.3461], ["Ge", 0.4981, 0.7507, 0.3501], ["Ge", 0.1264, 0.1236, 0.3043], ["Ge", 0.3736, 0.3764, 0.3043], ["Ge", 0.1264, 0.6236, 0.3043], ["Ge", 0.3736, 0.8764, 0.3043], ["Ge", 0.6264, 0.1236, 0.3043], ["Ge", 0.8736, 0.3764, 0.3043], ["Ge", 0.6264, 0.6236, 0.3043], ["Ge", 0.8736, 0.8764, 0.3043], ["Ge", 0.0014, 0.9986, 0.2599], ["Ge", 0.2486, 0.2514, 0.2599], ["Ge", 0.0014, 0.4986, 0.2599], ["Ge", 0.2486, 0.7514, 0.2599], ["Ge", 0.5014, 0.9986, 0.2599], ["Ge", 0.7486, 0.2514, 0.2599], ["Ge", 0.5014, 0.4986, 0.2599], ["Ge", 0.7486, 0.7514, 0.2599], ["Ge", 0.3736, 0.1236, 0.2164], ["Ge", 0.3736, 0.6236, 0.2164], ["Ge", 0.8736, 0.1236, 0.2164], ["Ge", 0.8736, 0.6236, 0.2164], ["Si", 0.1264, 0.3764, 0.2164], ["Si", 0.1264, 0.8764, 0.2164], ["Si", 0.6264, 0.3764, 0.2164], ["Si", 0.6264, 0.8764, 0.2164], ["Si", 0.2486, 0.9986, 0.1739], ["Si", 0.2486, 0.4986, 0.1739], ["Si", 0.7486, 0.9986, 0.1739], ["Si", 0.7486, 0.4986, 0.1739], ["Ge", 0.0014, 0.2514, 0.1739], ["Ge", 0.0014, 0.7514, 0.1739], ["Ge", 0.5014, 0.2514, 0.1739], ["Ge", 0.5014, 0.7514, 0.1739], ["Ge", 0.1264, 0.1236, 0.1304], ["Ge", 0.3736, 0.3764, 0.1304], ["Ge", 0.1264, 0.6236, 0.1304], ["Ge", 0.3736, 0.8764, 0.1304], ["Ge", 0.6264, 0.1236, 0.1304], ["Ge", 0.8736, 0.3764, 0.1304], ["Ge", 0.6264, 0.6236, 0.1304], ["Ge", 0.8736, 0.8764, 0.1304], ["Ge", 0.0042, 0.9967, 0.0841], ["Ge", 0.2518, 0.2491, 0.0872], ["Ge", 0.9935, 0.5039, 0.0862], ["Ge", 0.2534, 0.7501, 0.0855], ["Ge", 0.5034, 0.9974, 0.0901], ["Ge", 0.7503, 0.2511, 0.0843], ["Ge", 0.5099, 0.4907, 0.0847], ["Ge", 0.7511, 0.7466, 0.0823], ["Ge", 0.3852, 0.1225, 0.0467], ["Ge", 0.3754, 0.6135, 0.0422], ["Ge", 0.8745, 0.1175, 0.0384], ["Ge", 0.8781, 0.6192, 0.0329], ["Si", 0.1291, 0.3848, 0.0487], ["Si", 0.144, 0.8872, 0.0412], ["Si", 0.6562, 0.3955, 0.0386], ["Si", 0.6259, 0.8851, 0.0447], ["Si", 0.2889, 0.9925, 0.9997], ["Si", 0.2287, 0.51, 0.0014], ["Si", 0.7235, 0.016, 0.9974], ["Si", 0.8439, 0.5013, 0.9684], ["Ge", 0.0028, 0.27, 0.0049], ["Ge", 0.0437, 0.7356, 0.0025], ["Ge", 0.5369, 0.2386, 0.0103], ["Ge", 0.4774, 0.7757, 0.0067], ["O", 0.0875, 0.3924, 0.6317], ["O", 0.3615, 0.1045, 0.7226], ["Hf", 0.1785, 0.0243, 0.5044], ["O", 0.4831, 0.9587, 0.782], ["O", 0.6802, 0.2179, 0.8898], ["O", 0.7586, 0.3335, 0.478], ["O", 0.67, 0.2332, 0.7953], ["O", 0.8496, 0.5642, 0.7643], ["O", 0.9304, 0.1541, 0.6259], ["Nb", 0.7186, 0.5542, 0.8881], ["O", 0.5494, 0.7352, 0.9574], ["O", 0.5253, 0.6971, 0.7915], ["O", 0.9293, 0.2359, 0.886], ["Hf", 0.5435, 0.1488, 0.9147], ["O", 0.5331, 0.504, 0.4802], ["O", 0.2665, 0.4368, 0.6977], ["Hf", 0.2795, 0.2536, 0.9418], ["O", 0.6118, 0.8312, 0.5207], ["Hf", 0.132, 0.5009, 0.7286], ["O", 0.541, 0.9726, 0.9309], ["O", 0.7261, 0.6908, 0.7172], ["Hf", 0.8403, 0.4289, 0.5202], ["O", 0.5189, 0.0599, 0.8582], ["O", 0.9073, 0.3682, 0.9713], ["O", 0.9661, 0.8906, 0.7604], ["O", 0.1836, 0.2989, 0.8894], ["O", 0.7419, 0.0379, 0.8359], ["O", 0.8802, 0.3977, 0.6601], ["O", 0.1299, 0.896, 0.6803], ["Hf", 0.7089, 0.6759, 0.7807], ["O", 0.719, 0.6678, 0.471], ["O", 0.6234, 0.5039, 0.7939], ["O", 0.0268, 0.0108, 0.4762], ["O", 0.8926, 0.2747, 0.5465], ["Hf", 0.9599, 0.7281, 0.9014], ["O", 0.5158, 0.6345, 0.5725], ["O", 0.0712, 0.0758, 0.5539], ["Nb", 0.5899, 0.9521, 0.8261], ["O", 0.3268, 0.4791, 0.8575], ["O", 0.3097, 0.1138, 0.8166], ["Hf", 0.0402, 0.2133, 0.7728], ["O", 0.2774, 0.8551, 0.77], ["O", 0.3858, 0.0111, 0.6415], ["O", 0.7878, 0.4204, 0.8607], ["Nb", 0.9809, 0.5162, 0.6262], ["O", 0.1401, 0.6141, 0.9844], ["O", 0.9264, 0.5445, 0.9267], ["O", 0.3918, 0.2258, 0.8913], ["O", 0.8662, 0.8616, 0.45], ["O", 0.9308, 0.8651, 0.865], ["O", 0.3696, 0.3604, 0.4515], ["Nb", 0.4188, 0.8714, 0.5201], ["Hf", 0.5876, 0.6403, 0.5108], ["Hf", 0.7459, 0.7818, 0.6609], ["Hf", 0.9142, 0.4876, 0.816], ["O", 0.2265, 0.671, 0.7118], ["Nb", 0.6356, 0.8411, 0.9256], ["O", 0.4585, 0.5755, 0.7204], ["O", 0.7331, 0.8467, 0.7939], ["O", 0.273, 0.4219, 0.9651], ["Hf", 0.1793, 0.5719, 0.8388], ["O", 0.1689, 0.305, 0.7999], ["O", 0.1202, 0.6502, 0.4554], ["Hf", 0.801, 0.2159, 0.8436], ["O", 0.2314, 0.1704, 0.4778], ["O", 0.2658, 0.0812, 0.9611], ["O", 0.944, 0.1056, 0.8115], ["Hf", 0.6708, 0.9001, 0.5721], ["O", 0.6224, 0.138, 0.453], ["O", 0.6393, 0.9256, 0.6415], ["O", 0.398, 0.2771, 0.6487], ["O", 0.489, 0.8852, 0.5815], ["Hf", 0.8819, 0.9388, 0.8149], ["Hf", 0.0184, 0.3554, 0.911], ["Nb", 0.6048, 0.3508, 0.7648], ["O", 0.448, 0.3726, 0.8052], ["O", 0.8812, 0.8926, 0.6802], ["Nb", 0.307, 0.0179, 0.7701], ["O", 0.5925, 0.8301, 0.8674], ["O", 0.5768, 0.7106, 0.6472], ["O", 0.9326, 0.5031, 0.574], ["O", 0.7167, 0.3959, 0.7254], ["O", 0.6387, 0.1287, 0.9817], ["Nb", 0.4748, 0.863, 0.644], ["O", 0.0023, 0.7943, 0.9535], ["O", 0.5595, 0.5652, 0.8704], ["O", 0.0826, 0.6631, 0.6278], ["O", 0.3675, 0.8763, 0.9868], ["O", 0.0435, 0.4685, 0.8606], ["O", 0.9623, 0.4869, 0.4836], ["O", 0.2535, 0.8696, 0.474], ["O", 0.1619, 0.1654, 0.664], ["Nb", 0.9997, 0.9662, 0.7121], ["O", 0.2912, 0.9475, 0.5462], ["Nb", 0.9239, 0.1285, 0.5693], ["O", 0.9025, 0.3215, 0.798], ["Hf", 0.0067, 0.2629, 0.6673], ["O", 0.715, 0.4935, 0.9437], ["O", 0.7655, 0.7119, 0.9108], ["Nb", 0.1866, 0.7467, 0.6619], ["O", 0.7467, 0.7602, 0.5955], ["O", 0.8091, 0.6315, 0.8384], ["O", 0.323, 0.764, 0.6325], ["O", 0.1418, 0.0633, 0.7551], ["O", 0.5671, 0.4715, 0.6383], ["Hf", 0.4373, 0.4329, 0.6842], ["Hf", 0.3943, 0.725, 0.7468], ["O", 0.4642, 0.9876, 0.482], ["Nb", 0.6346, 0.5859, 0.6047], ["O", 0.4613, 0.2561, 0.9613], ["Hf", 0.3041, 0.284, 0.84], ["O", 0.4905, 0.3142, 0.7251], ["O", 0.7954, 0.0237, 0.5616], ["O", 0.4433, 0.8387, 0.7009], ["O", 0.0003, 0.5668, 0.6958], ["O", 0.0793, 0.549, 0.7872], ["O", 0.7566, 0.9298, 0.9578], ["O", 0.954, 0.1283, 0.7142], ["O", 0.8069, 0.6084, 0.6461], ["O", 0.0935, 0.2523, 0.9591], ["Hf", 0.8218, 0.5251, 0.7037], ["O", 0.319, 0.6133, 0.7962], ["Nb", 0.461, 0.5381, 0.8209], ["Nb", 0.3242, 0.1458, 0.6676], ["O", 0.1149, 0.6954, 0.8726], ["O", 0.4199, 0.7166, 0.5013], ["O", 0.7058, 0.53, 0.5503], ["O", 0.0457, 0.3402, 0.7252]]}, "definitions": "The barrier for holes is the channel's valence edge less the insulator's, and that for electrons is the insulator's conduction edge less the channel's. By our own rule, the glass's valence edge passes over one filled level for every 20 anions, which in oxides usually puts it 0.2 to 0.7 eV under the highest, and with nitrogen can put it further. Its conduction edge passes over up to as many empty levels that are spread over fewer than ten atoms.", "run_times": ["r²SCAN and HSE06 on the channel's crystal in our DFT code (8 atoms): 227 s on 16 vCPUs (AMD EPYC).", "melt, quench and vibrations of the glass with PET-MAD, 6 runs (96 atoms): 1,964 to 2,461 s each on 4 vCPUs (AMD EPYC).", "r²SCAN relaxation of the glass in our DFT code, 6 runs (96 atoms): 124 to 821 s each on 16 vCPUs (AMD EPYC).", "levels of the glass in our DFT code, once with HSE06 and twice with dielectric-dependent PBE0, 6 runs (96 atoms): 454 to 756 s each on 16 vCPUs (AMD EPYC, Intel Xeon).", "melt and quench of the insulator on the channel with PET-MAD, 10 runs (216 atoms): 1,114 to 1,412 s each on 16 vCPUs (AMD EPYC).", "r²SCAN relaxation of the stack in our DFT code, 10 runs (216 atoms): 258 to 770 s each on 16 vCPUs (AMD EPYC, Intel Xeon)."]}